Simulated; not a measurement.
{"formula": "Bi2MgSe4", "space_group": "R-3m", "property": "Seebeck coefficient against doping and temperature", "of": {"carriers": "holes"}, "method": {"name": "Boltzmann equation at a constant relaxation time, on r²SCAN's bands with spin–orbit coupling and without rVV10", "program": "The DFT code and BoltzTraP2 26.3.1", "known_error": "In our tests on 18 doped crystals with gaps under 1 eV in r²SCAN, it missed 76 measured coefficients by 24 μV/K in the median, and nine in ten by under 100. Our checks add no k-points between the lines that a note describes, so a value can occasionally be off by several times what they show, above all where many bands cross near an edge, as in a supercell."}, "notes": ["The undoped values hang on the gap, and the coefficient above all on the assumption that electrons and holes have the same relaxation time. At 300 K they hold only for a perfect crystal, since a real one's defects can outnumber so few carriers.", "Each mass is that of one parabolic band with as many holes and the same conductivity or Seebeck coefficient. Those are of the holes alone, and count the undoped crystal's own among them.", "The values without an axis are for grains of all orientations side by side.", "While one sign of carrier conducts, the coefficient depends on how the relaxation time changes with energy, and not on its length. The second set of values has scattering in proportion to the density of states, which in doped crystals missed measurements by more, nearly always falling short, and sometimes had the wrong sign.", "Doping only moves the Fermi level in the static crystal's bands, which is crude at 10²¹ per cm³. Phonon drag and polarons are left out, and whether the crystal can be so doped or so heated isn't calculated.", "The remaining notes are on the crystal's structure and ground state.", "The ground state's two gaps alone don't show whether spin–orbit coupling has inverted the bands.", "Without spin–orbit coupling, the gap in r²SCAN+rVV10 of a compound of Pb, Bi or Po can be far wider than the real one, as it is in PbTe and Bi₂Te₃.", "With spin–orbit coupling a gap in r²SCAN+rVV10 is usually too narrow, unless the bands are inverted, so it needn't be nearer the real one than the gap without."], "caution": "Some of these results are doubtful; see the notes after them.", "values": {"net_doping_per_cm3": [1e+18, 1e+19, 1e+20, 1e+21], "seebeck_coefficient_microvolt_per_K": {"300 K": [365, 186, 75, 25], "600 K": [295, 292, 136, 89], "900 K": [-54, 258, 201, 137]}, "seebeck_coefficient_with_scattering_by_density_of_states_microvolt_per_K": {"300 K": [291, 114, 16, -28], "600 K": [69, 198, 51, -13], "900 K": [-180, 58, 90, 5]}, "seebeck_coefficient_by_axis_microvolt_per_K": {"a": {"300 K": [368, 190, 82, 24], "600 K": [256, 303, 150, 83], "900 K": [-100, 244, 215, 131]}, "c": {"300 K": [360, 179, 58, 46], "600 K": [391, 268, 100, 135], "900 K": [186, 296, 158, null]}}, "conductivity_over_relaxation_time_1e18_per_ohm_m_s": {"300 K": [0.065, 0.6, 4.3, 14], "600 K": [0.064, 0.47, 3.7, 17], "900 K": [0.3, 0.44, 3.1, 19]}, "conductivity_over_relaxation_time_by_axis_1e18_per_ohm_m_s": {"a": {"300 K": [0.062, 0.58, 4.5, 20], "600 K": [0.068, 0.47, 4.0, 22], "900 K": [0.38, 0.49, 3.5, 24]}, "c": {"300 K": [0.071, 0.64, 4.0, 2.3], "600 K": [0.055, 0.45, 3.1, 5.6], "900 K": [0.15, 0.33, 2.3, 8.6]}}, "undoped_seebeck_coefficient_microvolt_per_K": {"300 K": -270, "600 K": -157, "900 K": -109}, "undoped_seebeck_coefficient_with_scattering_by_density_of_states_microvolt_per_K": {"300 K": -492, "600 K": -278, "900 K": -197}, "undoped_seebeck_coefficient_by_axis_microvolt_per_K": {"a": {"300 K": -379, "600 K": -219, "900 K": -151}, "c": {"300 K": 158, "600 K": 137, "900 K": 140}}, "undoped_conductivity_over_relaxation_time_1e18_per_ohm_m_s": {"300 K": 0.00046, "600 K": 0.052, "900 K": 0.32}, "undoped_conductivity_over_relaxation_time_by_axis_1e18_per_ohm_m_s": {"a": {"300 K": 0.00055, "600 K": 0.064, "900 K": 0.41}, "c": {"300 K": 0.00028, "600 K": 0.027, "900 K": 0.14}}, "undoped_carriers_of_each_sign_per_cm3": {"300 K": 2200000000000000.0, "600 K": 3.4e+17, "900 K": 2.8e+18}, "fermi_level_below_the_valence_band_top_eV": {"300 K": [-0.04, 0.03, 0.15, 0.41], "600 K": [-0.15, -0.03, 0.12, 0.39], "900 K": [-0.22, -0.12, 0.07, 0.37]}, "conductivity_mass_in_electron_masses": {"300 K": [0.43, 0.47, 0.66, 2.0], "600 K": [0.59, 0.61, 0.76, 1.7], "900 K": [0.78, 0.79, 0.92, 1.5]}, "seebeck_mass_in_electron_masses": {"300 K": [0.37, 0.39, 0.56, 0.82], "600 K": [0.47, 0.49, 0.58, 1.6], "900 K": [0.61, 0.62, 0.7, 1.8]}, "highest_power_factor_over_relaxation_time_1e10_W_per_m_K2_s": {"300 K": 2.4, "600 K": 13, "900 K": 35}, "doping_at_that_power_factor_per_cm3": {"300 K": 7e+19, "600 K": 1e+21, "900 K": 1e+21}, "seebeck_coefficient_at_that_power_factor_microvolt_per_K": {"300 K": 86, "600 K": 89, "900 K": 137}, "with_a_coefficient_of_at_least_100_microvolt_per_K": {"highest_power_factor_over_relaxation_time_1e10_W_per_m_K2_s": {"300 K": 2.4, "600 K": 6.9}, "doping_at_that_power_factor_per_cm3": {"300 K": 5e+19, "600 K": 1e+20}, "seebeck_coefficient_at_that_power_factor_microvolt_per_K": {"300 K": 101, "600 K": 136}}, "gap_of_these_bands_eV": 0.38}, "structure": {"cell": {"a": 4.072, "c": 39.001}, "sites": [["Mg", "3a", 0, 0, 0], ["Bi", "6c", 0, 0, 0.4226], ["Se", "6c", 0, 0, 0.1296], ["Se", "6c", 0, 0, 0.2958]], "relaxed_in": "r²SCAN+rVV10", "starting_structure": "a guess, made by putting other elements into a known structure and scaling its cell"}, "ground_state": {"method": "r²SCAN+rVV10", "program": "dft", "energy_above_hull_meV_per_atom": 12, "magnetic_order": "none"}, "notes_on_the_results": {"notes": ["The undoped crystal's own electrons and holes change the coefficient by 10 μV/K or more up to 10¹⁸ per cm³ at 600 K and up to 10¹⁹ at 900 K, and the second set's often at heavier doping and lower temperature too. Those values, of which some even have their sign reversed, hang on the gap, and on giving electrons and holes the same relaxation time. r²SCAN usually makes a gap too narrow. HSE06 gives these bands a gap of 0.51 eV.", "The bands have a gap of 0.38 eV, against a gap of 1.04 eV without spin–orbit coupling.", "The sums count the calculated bands' states within 1.2 eV of the band edges, with BoltzTraP2's limit on the Fermi function's argument (fd._FD_XMAX) set to 60. For the second set, our script finds the mean squared velocity at each energy in bins of 0.005 meV, on up to eight randomly shifted k-meshes.", "BoltzTraP2 interpolated the bands from 574 k-points that symmetry leaves distinct, and misses further points near the edges by about 1 meV. The crystal's lattice planes lie up to 13.0 Å apart, so each k-point near a band edge was put on a line of 16 across the zone, at right angles to those planes. As a check, the sums were repeated with lines of half as many, and with a Fourier series that is smoother from one line to the next, each time with other random shifts. That changes the given tables of Seebeck coefficients and conductivities by 5% or less, with a coefficient's size taken as at least 86 μV/K and at most 500. Any that it changes by over 5%, or doesn't give, is null, as is an axis's coefficient wherever its conductivity is. So is any mass or power factor that rests on one, or itself changes by over 10%, or whose best doping isn't settled.", "The highest power factor is sought among the dopings of 10¹⁷ to 10²¹ per cm³ that give the coefficient the carriers' own sign, and leave the Fermi level within 0.5 eV of the gap. At 600 and 900 K it is still rising at one of those limits. At 300 and 600 K its coefficient is under 100 μV/K in size, so the carriers' own conduction of heat would leave a poor thermoelectric."]}, "run_times": {"this_property": ["r²SCAN single point, 2 runs (7 atoms): 7 s (64 k-points) and 13 s (256 k-points) on 4 vCPUs (AMD EPYC).", "r²SCAN single point with band energies, 2 runs (7 atoms, 64 k-points): 6 s (bands at 3 k-points) and 12 s (bands at 48 k-points) on 4 vCPUs (AMD EPYC).", "r²SCAN+SOC single point with band energies, 3 runs (7 atoms, 64 k-points): from 7 s (bands at 18 k-points) to 24 s (bands at 43 k-points) on 16 vCPUs, summing to 43 s.", "r²SCAN+SOC single point with band energies (7 atoms, 64 k-points, bands at 12 k-points): 16 s on 4 vCPUs (Intel Xeon).", "r²SCAN+SOC single point with band energies, 3 runs (7 atoms, 64 k-points, bands at 167 k-points): 2.3 to 3.4 min each on 4 vCPUs (Intel Xeon), summing to 8.5 min.", "BoltzTraP2, band interpolation and Boltzmann transport, 3 runs (7 atoms, 5 bands): from 20 s to 26 s (both of those: 574 irreducible k-points) on 4 vCPUs (Intel Xeon), summing to 68 s.", "Together these used 54 vCPU-minutes."]}}